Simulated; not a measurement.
{"formula": "Th3Si2", "space_group": "P4/mbm", "property": "relaxed structure and ground state", "method": {"name": "SCAN", "program": "VASP 6.6.1", "in_general": "The crystal is relaxed with density functional theory in VASP, a plane-wave PAW code, using SCAN, a meta-GGA functional, with spin. DFT starts from a learned potential's guess (PET-MAD or PET-OMat) where that lies near the starting structure, and from the starting structure too where the guess goes far. A few collinear magnetic orders are tried wherever a moment survives, and the relaxation keeps the starting symmetry unless such an order lowers it. All this is at 0 K, for perfectly ordered crystals, without zero-point energy, spin–orbit coupling, a Hubbard U or long-range dispersion forces. VASP gives the energies, forces and stresses, and our own optimiser moves the atoms and the cell, with the stress corrected for the finite cutoff."}, "notes": ["Thorium has no stable isotope, so this crystal is radioactive."], "values": {"volume_Å3_per_atom": 25.37, "density_g_per_cm3": 9.85, "formation_energy_eV_per_atom": -0.634, "band_gap_eV": 0.0, "magnetic_order": "none"}, "structure": {"cell": {"a": 7.828, "c": 4.141}, "sites": [["Th", "2a", 0, 0, 0], ["Th", "4h", 0.1809, 0.6809, 0.5], ["Si", "4g", 0.3875, 0.8875, 0]], "relaxed_in": "SCAN", "starting_structure": "a calculated one from the Materials Project", "before_relaxation": {"space_group": "P4/mbm", "cell": {"a": 7.867, "c": 4.156}, "sites": [["Th", "2a", 0, 0, 0], ["Th", "4h", 0.1811, 0.6811, 0.5], ["Si", "4g", 0.3875, 0.8875, 0]]}}, "notes_on_the_results": {"notes": ["Relaxed Th₃Si₂: space group P4/mbm, 10 atoms in the primitive cell, 25.37 Å³ per atom, 9.85 g/cm³", "Neighbours: Th1 has 4 Si at 3.16 Å and 8 Th at 3.54 Å. Th2 has 6 Si (2 at 3.09 and 4 at 3.14 Å) and 11 Th (4 at 3.54 and 7 at 4.00 to 4.14 Å). Si has 1 Si at 2.49 Å and 8 Th (2 at 3.09, 4 at 3.14 and 2 at 3.16 Å).", "Formation energy: −0.634 eV per atom, from fcc Th (space group Fm-3m) and Si (space group Fd-3m).", "Magnetism: no moments. No lower state came from starting with parallel spins.", "Band gap (SCAN): none, so it is a metal. The density of states at the Fermi level, averaged over about 0.1 eV, is 0.84 per eV per atom."]}, "run_times": {"this_calculation": ["The learned potential PET-MAD, first guess at the structure, which DFT may not use (10 atoms): 13 s on 4 vCPUs (AMD EPYC).", "VASP, SCAN single point, 4 runs (10 atoms): from 2.2 min (90 k-points, light settings) to 5.8 min (90 k-points, spin-polarised, light settings) on 4 vCPUs (Intel Xeon), summing to 15 min.", "The learned potential PET-OMat, finite-difference Hessian to precondition DFT's relaxation (10 atoms): 9 s on 4 vCPUs (AMD EPYC).", "VASP, SCAN relaxation (10 atoms, 80 k-points, 4 steps): 4.5 min on 16 vCPUs (Intel Xeon).", "VASP, SCAN single point with band energies (10 atoms, 180 k-points, bands at 72 k-points): 9.2 min on 16 vCPUs (Intel Xeon).", "Together these used 4.7 vCPU-hours."]}}